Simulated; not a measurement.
{"formula": "Mg5ZnO6", "space_group": "C2/m", "property": "point defect", "of": {"defect": "N on O's site", "site": ["O", "4i", 0.2467, 0, 0.7535]}, "method": {"name": "HSE06 supercell at one k-point, with the atoms held where r²SCAN left them after a search in PBEsol, and corrected for its size", "program": "VASP 6.6.1, with our DFT code for the band gap and the permittivities, and pydefect 0.10.1 for the correction"}, "notes": ["Each charge's spin was chosen at a k-point that splits degenerate levels, and in PBEsol unless another came close there, so a higher one may be the true one. Only the nearest neighbours are listed, so longer bonds may be left out.", "The remaining notes are on the crystal's structure and ground state.", "The gap in r²SCAN is typically 20 to 30% too narrow, by our tests."], "caution": "Some of these results are doubtful; see the notes after them.", "values": {"host_band_gap_eV": 5.5, "stable_charges": [1, 0, -1], "transition_levels": [{"charges": "+1/0", "above_valence_band_eV": 0.89, "below_conduction_band_eV": 4.61}, {"charges": "0/-1", "above_valence_band_eV": 1.91, "below_conduction_band_eV": 3.59}]}, "structure": {"cell": {"a": 5.164, "b": 8.94, "c": 5.163, "beta": 109.51}, "sites": [["Mg", "2a", 0, 0, 0], ["Mg", "4g", 0, 0.3346, 0], ["Mg", "4h", 0, 0.1669, 0.5], ["Zn", "2d", 0, 0.5, 0.5], ["O", "4i", 0.2467, 0, 0.7535], ["O", "8j", 0.2472, 0.1687, 0.2479]], "relaxed_in": "r²SCAN", "starting_structure": "a calculated one from the Alexandria database"}, "ground_state": {"method": "r²SCAN", "program": "our DFT code", "energy_above_hull_meV_per_atom": 15, "magnetic_order": "none"}, "notes_on_the_results": {"notes": ["Charges from +3 to −1 were calculated, in a supercell of 96 atoms whose images lie 10.3 Å apart. There, at one mean-value k-point, away from Γ, VASP relaxed 19 defect structures with PBEsol, and then, with r²SCAN, the best at each charge that the defect held. A relaxation stops, often at its first step in the second functional, once it is predicted to gain under 4 meV more in the first or 8 meV in the second, and that gain is counted. One that runs out of steps may have up to 50 meV left. The size correction (after Kumagai and Oba) uses a static permittivity of 11.3 to 11.4 by axis. Of two sites it is on the one that is lowest at a charge of −1, by 0.02 eV in PBEsol. Its other charges were started only there, and on another site its levels may differ.", "VASP then ran HSE06 on four of the defect's structures and on the perfect cell, with the atoms held. Those are the states that were stable in r²SCAN or might become so, and the hybrid hasn't tested any other charge. The valence-band top is the perfect cell's highest level, moved by r²SCAN's step from its k-point to the true top, and the gap of 5.5 eV is HSE06's by our DFT code.", "As the Fermi level rises through the gap, the defect's charge goes from +1 to 0, then −1. (+1/0) lies 0.89 eV above the valence-band top and 4.61 eV below the conduction-band bottom. (0/−1) lies 1.91 eV above the valence-band top and 3.59 eV below the conduction-band bottom.", "Counting from the valence-band top, the study from r²SCAN's energies, in the same gap, has (+1/0) at 1.17 eV; (0/−1) at 2.14 eV.", "At a charge of −1, it has 1 Zn at 1.98 Å and 5 Mg at 2.07 Å, where O had 5 Mg at 2.08 to 2.11 Å and 1 Zn at 2.14 Å. At a charge of 0, with one unpaired electron and 58% of the atoms' spin on one N, it has 1 Zn at 2.09 Å and 5 Mg at 2.12 to 2.18 Å, where O had 5 Mg at 2.08 to 2.11 Å and 1 Zn at 2.14 Å. At a charge of +1, with two unpaired electrons and 62% of the atoms' spin on one N, it has 1 Zn at 2.08 Å and 5 Mg at 2.20 to 2.26 Å, where O had 5 Mg at 2.08 to 2.11 Å and 1 Zn at 2.14 Å.", "At a charge of +3, HSE06 leaves a force of 1.5 eV/Å, net of any in the perfect cell, on an atom of a localised state that misses being stable by 0.10 eV, so that state might gain up to some tenths of an eV by relaxing.", "HSE06 often makes so wide a gap too narrow, by a few tenths of an eV or, in the widest, by over 2 eV, so levels may lie further from one edge or both than is given, and one just inside the true gap may be missed."], "on_the_method": {"known_error": "Only two deep acceptors' levels were checked, which were 0.06 and 0.13 eV deeper than measured."}}, "run_times": {"this_property": ["Our DFT code, r²SCAN single point (12 atoms, 84 k-points): 6 s on 4 vCPUs (AMD EPYC).", "Our DFT code, HSE06 single point with band energies (12 atoms, 60 k-points, bands at 2 k-points): 35 s on 16 vCPUs (AMD EPYC).", "Our DFT code, r²SCAN single point with band energies (12 atoms, 192 k-points, bands at 4 k-points): 11 s on 4 vCPUs (AMD EPYC).", "Our DFT code, r²SCAN DFPT Γ-point phonons, permittivity and Born charges with their ground state (12 atoms, 84 k-points, further k-points of its own for the field's response): 22 s on 16 vCPUs (AMD EPYC).", "pydefect, finite-size charge corrections, 25 runs: 2 to 3 s each on 4 vCPUs, summing to 52 s.", "Its runs, timed or not, include those on the perfect crystal, and the semilocal search for the defect's structures."]}}